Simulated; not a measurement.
{"formula": "Pd2SbO6", "space_group": "P4_2/mnm", "property": "orbital make-up of the electronic states", "method": {"name": "r²SCAN, with Löwdin's projections of the states", "program": "our DFT code", "known_error": "In our tests on 61 crystals, our DFT code and VASP agreed within 0.05 eV on a centre and 1 point on a share nine times in ten, but another choice of orbitals often changes a share by 10 to 60% of itself, and typically moves a centre by 0.1 eV, or by 0.3 for an early metal's d and 0.7 for a metal's p."}, "notes": ["Our DFT code projects the states on free atoms' orbitals, made orthogonal by Löwdin's method, and our own script averages over energy, so counts and shares are approximate.", "A shell's centre is the mean energy of the middle 80% of its filled states, over all its element's atoms, and its marks are the means around their 10% and 90% points. Its count includes its share of the bonds, so a formally empty shell has one too.", "What a shell has below the lowest energy that is counted, as in the 2s bands of N, O and F, is left out, so its count can be short.", "Energies are from the Fermi level, and states are counted down to −12 eV, or −17 for Sb 5s. A shell may have gaps between its marks, so its centre is a mean and needn't be a level. Weight in a distant band can pull a mark far out, and the centre too.", "Densities of states are of both spins, and are converged to about 5%, except beside narrow peaks and in dips. Those at the Fermi level are averaged over about 0.1 eV, so beside a steep edge they take in its tail.", "The rest of the states lies in shells that aren't named, such as most elements' outer s, or in no orbital, as between the atoms. Most metals' empty p shells aren't projected on, so their neighbours' counts and shares take in part of that weight.", "These states are calculated without spin–orbit coupling, which would split Sb 5p."], "values": {"filled_shells": {"Pd 4d": {"electrons_per_atom": 8.0, "centre_eV": -4.24, "lower_mark_eV": -7.3, "upper_mark_eV": -1.4}, "Sb 5s": {"electrons_per_atom": 0.8, "centre_eV": -9.29, "lower_mark_eV": -10.2, "upper_mark_eV": -3.5}, "Sb 5p": {"electrons_per_atom": 1.1, "centre_eV": -6.23, "lower_mark_eV": -8.0, "upper_mark_eV": -2.8}, "O 2p": {"electrons_per_atom": 4.9, "centre_eV": -4.36, "lower_mark_eV": -7.6, "upper_mark_eV": -1.6}}, "states_at_the_fermi_level_per_eV_per_atom": 0.2, "mean_states_per_eV_per_atom_in_ranges_from_the_fermi_level": {"−1.5 to 0 eV": 0.35, "−0.3 to 0 eV": 0.24, "0 to 0.3 eV": 0.23, "0 to 1.5 eV": 0.32}, "shares_at_the_fermi_level_percent": {"Pd 4d": 51, "O 2p": 31, "Sb 5s": 3, "Sb 5p": 1, "the rest": 13}, "states_at_the_fermi_level_per_eV_per_atom_of_its_element": {"Pd 4d": 0.47, "Sb 5s": 0.06, "Sb 5p": 0.025, "O 2p": 0.094}}, "structure": {"cell": {"a": 4.628, "c": 9.437}, "sites": [["Pd", "4e", 0, 0, 0.332], ["Sb", "2a", 0, 0, 0], ["O", "4f", 0.3072, 0.3072, 0], ["O", "8j", 0.3075, 0.3075, 0.335]], "relaxed_in": "r²SCAN", "starting_structure": "a calculated one from the Alexandria database"}, "ground_state": {"method": "r²SCAN", "program": "our DFT code", "energy_above_hull_meV_per_atom": 0, "magnetic_order": "none"}, "notes_on_the_results": {"notes": ["Within 1.5 eV of the Fermi level the density of states, per eV and atom and averaged over about 0.1 eV, is highest (0.72) at −1.35 eV. Within 1.5 eV of the Fermi level it is lowest (0.022) at −0.65 eV."]}, "run_times": {"this_property": ["Our DFT code, r²SCAN single point with density of states (18 atoms, 256 k-points, 1,372-point k-mesh for the density of states): 21 s on 16 vCPUs (AMD EPYC)."]}}